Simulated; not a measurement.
{"subject": "Segregation of H as an interstitial to the coincidence interface of Al-terminated θ-CuAl2(001) with Ta-terminated WC-type TaN(0001)", "series": ["Guests as interstitials at the coincidence interface of Al-terminated θ-CuAl2(001) with Ta-terminated WC-type TaN(0001), in which the guest changes", "H as an interstitial at the interfaces of CuAl2 (θ phase), in which the other material or the faces that meet changes"], "method": "Plane-wave PAW r²SCAN, at a cutoff of 510 eV, with no spin–orbit coupling, zero-point energy or entropy. The periodic cell has 198 sites and one guest for every 1.08 nm² of the interface, 8.5 Å from its images. Its size is fixed, and its second interface, whose atoms are held, is 13.0 Å away across the CuAl2. The learned potential PET-MAD proposed forms at the interface from 66 starts, and from more in a second search. r²SCAN relaxed 16 of those forms, mostly the likeliest to be lowest. The perfect crystal, in a cell of 96 sites, was searched likewise. Throughout, the perfect crystal included, the guest is an added atom. It may prefer another sort of site, which isn't compared here. A guest beside a vacancy wasn't tried, and a large one may lie lower there. Nor was it tried on the sites of the TaN or inside that, where it may lie lower. Relaxations ran to 0.015 eV/Å, looser than the program's default, on 4 k-points with a Gaussian smearing of 0.25 eV. Each energy is a single point on 22 k-points, at a smearing of 0.15 eV, with a search for lower electronic states, extrapolated to no smearing. In those the program solves a few k-points and interpolates to the rest, which isn't its default, and the search's trials take a coarser mesh. The other cells' meshes are about as dense. The other methods are such single points on r²SCAN's lowest structures, scaled to their own volume of CuAl2: PBEsol (480 eV, lengths × 1.0011) and RPBE (480 eV, lengths × 1.0199). Neighbours are an element's atoms up to 1.25 times as far as its nearest. A Bader charge is left out where the program warned that the basins are ill-defined. A segregation energy is a form's energy less that of the guest's lowest form in the perfect crystal, so a negative one means that the interface binds it. Whether the guest would dissolve or precipitate isn't tested.", "known_errors": "In our tests on 6 cases at interfaces, twice the area moved the lowest segregation energy by 0.04 eV on average (8% of the mean size, and at most 0.11 eV), and the change in the work of separation by 0.07 eV on average (8% of the mean size, and at most 0.18 eV). Harder searches on other potentials found a form over 0.05 eV lower, in the bulk or at the interface, in none of 20 random cases, and on the faces in 4 of 20. None of those tests had a compound wire or SiO2. An added guest in a conducting compound has many forms. ", "lab_check": "Too few measurements could be compared to pass or fail our segregation energies at interfaces. Against the only one, a loosely measured enthalpy at Al's interface with Al₂O₃, r²SCAN bound the guest too weakly, by 57% of the measured size.", "clean_interface": {"method": "r²SCAN", "surface_cells_of_wire_and_partner": [3, 15], "angle_between_their_shortest_lattice_vectors_deg": 15.0, "wire_strain_percent": 0, "partner_principal_strains_percent": [0.1, -3.7], "wire_thickness_A": 13.0, "partner_thickness_A": 11.0, "wire_atoms_in_a_full_layer": 18, "wire_atoms_added_at_the_interface": 3, "wires_outer_layers": [{"atoms": 15, "spacing_from_the_partners_first_layer_A": 2.29}], "pairs_across_the_interface": {"Al-N": {"shortest_A": 3.65}, "Al-Ta": {"shortest_A": 2.73, "within_3.49_A": {"pairs_per_nm2": 41.7, "mean_A": 2.83}}, "Cu-Ta": {"shortest_A": 4.0}}, "work_of_separation_J_m2": 4.26, "parted_face": "The faces keep the interface's own arrangement or number of atoms, so they aren't both perfect.", "work_of_adhesion_against_a_perfect_face_J_m2": 3.75, "work_of_parting_one_layer_within_the_wire_J_m2": 2.36, "found_by": "learned potentials' searches over translations and the number of the wire's formula units, with the lowest forms relaxed in r²SCAN. The orientation and termination were chosen, and the interface was kept sharp.", "antisites": "Unlike atoms of the wire have changed places beside the clean interface, so some may lie on the other element's sites. Sites here are named by their atoms in the clean cell. So a guest or vacancy in such an atom's place is really on the other sublattice, and its binding includes that antisite's removal, while the other element in its place restores the crystal's order."}, "in_the_perfect_crystal": [{"form": "interstitial", "r²SCAN": {"nearest_site_of_the_clean_cell_A": 1.35, "guest_to_neighbours_A": {"Al": [1.64, 1.64]}, "guest_Voronoi_volume_A3": 11.4, "largest_move_of_the_host_A": 0.28, "guest_Bader_charge_e": -0.94}}, {"form": "interstitial", "r²SCAN": {"nearest_site_of_the_clean_cell_A": 1.49, "guest_to_neighbours_A": {"Cu": [1.65], "Al": [1.74, 1.75]}, "guest_Voronoi_volume_A3": 9.3, "largest_move_of_the_host_A": 0.25, "above_the_lowest_eV": 0.48}}], "at_the_interface": [{"form": "interstitial, 0.2 Å from the plane, towards the TaN", "such_places_per_nm2": 0.93, "r²SCAN": {"nearest_site_of_the_clean_cell_A": 1.9, "guest_to_neighbours_A": {"Ta": [1.93, 1.93, 1.93], "Al": [2.18, 2.26, 2.31]}, "guest_Voronoi_volume_A3": 9.0, "largest_move_of_the_host_A": 0.14, "guest_Bader_charge_e": -0.77, "segregation_energy_eV": -0.35}}, {"form": "interstitial, 0.2 Å from the plane, towards the TaN", "such_places_per_nm2": 0.93, "r²SCAN": {"nearest_site_of_the_clean_cell_A": 1.88, "guest_to_neighbours_A": {"Ta": [1.91, 1.91, 1.92], "Al": [2.2, 2.25, 2.27]}, "guest_Voronoi_volume_A3": 8.8, "largest_move_of_the_host_A": 0.09, "guest_Bader_charge_e": -0.75, "segregation_energy_eV": -0.29}}, {"form": "interstitial, 0.2 Å from the plane, towards the TaN", "such_places_per_nm2": 0.93, "r²SCAN": {"nearest_site_of_the_clean_cell_A": 1.89, "guest_to_neighbours_A": {"Ta": [1.91, 1.92, 1.93], "Al": [2.24, 2.25, 2.37]}, "guest_Voronoi_volume_A3": 9.1, "largest_move_of_the_host_A": 0.12, "guest_Bader_charge_e": -0.75, "segregation_energy_eV": -0.28}}, {"form": "interstitial, 0.2 Å from the plane, towards the TaN", "such_places_per_nm2": 0.93, "r²SCAN": {"nearest_site_of_the_clean_cell_A": 1.9, "guest_to_neighbours_A": {"Ta": [1.92, 1.92, 1.94], "Al": [2.25, 2.29, 2.32]}, "guest_Voronoi_volume_A3": 9.2, "largest_move_of_the_host_A": 0.12, "segregation_energy_eV": -0.28}}, {"form": "interstitial, 0.2 Å from the plane, towards the TaN", "such_places_per_nm2": 0.93, "r²SCAN": {"nearest_site_of_the_clean_cell_A": 1.89, "guest_to_neighbours_A": {"Ta": [1.91, 1.91, 1.93], "Al": [2.27, 2.28, 2.28]}, "guest_Voronoi_volume_A3": 9.1, "largest_move_of_the_host_A": 0.11, "segregation_energy_eV": -0.27}}, {"form": "interstitial, 0.2 Å from the plane, towards the TaN", "such_places_per_nm2": 0.93, "r²SCAN": {"nearest_site_of_the_clean_cell_A": 1.91, "guest_to_neighbours_A": {"Ta": [1.93, 1.93, 1.93], "Al": [2.22, 2.27, 2.37]}, "guest_Voronoi_volume_A3": 9.2, "largest_move_of_the_host_A": 0.12, "guest_Bader_charge_e": -0.77, "segregation_energy_eV": -0.25}}], "lowest_form": {"segregation_energy_eV": {"r²SCAN": -0.35, "PBEsol": -0.49, "RPBE": -0.31}, "agreement": "The methods agree on the sign. In r²SCAN, PBEsol and RPBE the interface binds the guest. They span 0.18 eV, or 37% of the largest."}, "cohesion": {"method": "The cell is parted between its two materials by 13 Å of vacuum, with a dipole correction, and relaxed. The change in the work of separation is the guest's energy on the faces less that in its lowest form at the interface (Rice and Wang's measure), so a positive one strengthens it and a negative one embrittles it. This is ideal brittle parting, with no plasticity, and it matters only as far as the guest gathers there. r²SCAN relaxed 9 of the potential's forms on the faces. The two materials stay joined at the cell's second interface.", "lab_check": "This sort missed its lab check, of the sign of a guest's effect on adhesion. With the guest in the lowest form that counted on either face, r²SCAN (in some cases r²SCAN+rVV10) had the right sign in 12 of 13 cases where it lowers a measured adhesion, and in 6 of 11 where it raises one (3 of 11 before we found values on oxides' faces unsound, and stopped counting them). With the guest kept on the wire's face those were 9 of 13 and 9 of 11. Most of the measurements are loose, and a bare face can be far more reactive than a real one.", "doubts": ["Some of these results are doubtful; see the notes after them."], "with_the_guest_on_the_face_of_the_wire": {"form": "added, in the outermost plane of the face of CuAl2", "r²SCAN": {"guest_to_neighbours_A": {"Al": [1.71, 1.83]}, "largest_move_of_the_host_A": 0.23, "change_in_work_function_eV": 0.02, "segregation_energy_eV": -0.72}, "change_in_work_of_separation_eV_per_guest": {"r²SCAN": -0.37, "PBEsol": -0.21, "RPBE": -0.33}, "at_this_coverage": {"r²SCAN": {"J_m2": -0.05, "percent_of_the_clean_work": -1.3}}, "agreement": "The methods agree on the sign. In r²SCAN, PBEsol and RPBE it lowers the work of this parting, which isn't the easiest. They span 0.16 eV, or 43% of the largest."}, "with_the_guest_on_the_face_of_the_other_material": {"form": "added, 1.1 Å beyond the outermost plane of the face of TaN", "r²SCAN": {"guest_to_neighbours_A": {"Ta": [1.99, 1.99, 1.99]}, "largest_move_of_the_host_A": 0.14, "guest_Bader_charge_e": -0.65, "change_in_work_function_eV": -0.03, "segregation_energy_eV": -1.82}, "change_in_work_of_separation_eV_per_guest": {"r²SCAN": -1.46, "PBEsol": -1.28, "RPBE": -1.36}, "at_this_coverage": {"r²SCAN": {"J_m2": -0.22, "percent_of_the_clean_work": -5.1}}, "agreement": "The methods agree on the sign. In r²SCAN, PBEsol and RPBE it lowers the work of separation of the interface. They span 0.18 eV, or 12% of the largest."}, "notes_on_the_results": {"doubts": ["In r²SCAN, on the faces, the cell without the guest is magnetic, which may be an artefact.", "The clean CuAl2 parts more easily within itself, so this isn't where the joint would break, and its own atoms may also gain by staying on the other face.", "So its faces are metastable, and the value of a guest that disturbs them is unsure by up to about 1.5 eV."]}}, "structure": {"about": "The lowest form at the interface, relaxed in r²SCAN, in Å, from the guest outwards. The interface is normal to z.", "cell": [[6.001, 6.001, 0.0], [-12.001, 6.001, 0.0], [-0.927, -0.064, 23.993]], "atoms": "H 0.00 0.00 0.00; Ta -1.65 -0.38 0.92; Ta 0.39 1.65 0.92; Ta 1.20 -1.19 0.94; Al 1.58 0.51 -1.42; Al -0.36 -1.64 -1.51; Al -1.32 1.36 -1.31; N -0.43 -1.55 2.38; N 1.57 0.44 2.38; N -1.24 1.24 2.39; Cu -0.42 0.25 -3.18; Ta -0.82 -3.16 0.91; Ta 3.18 0.83 0.90; Ta -2.45 2.44 0.93; Al -3.22 -0.75 -1.42; Al 0.74 3.25 -1.39; Al 2.39 -2.45 -1.34; Cu 1.62 -1.11 -3.28; N -3.24 -0.75 2.38; N 0.76 3.25 2.38; N 2.37 -2.36 2.39; Ta 1.17 -1.16 3.82; Ta -1.63 -0.36 3.82; Ta 0.37 1.64 3.82; Ta -3.62 -2.37 0.94; Al 4.24 -0.41 -1.37; Al 0.37 -4.33 -1.26; Ta 3.98 -1.98 0.92; Ta -0.43 4.43 0.91; Al 3.64 2.38 -1.33; Ta -4.44 0.43 0.89; Ta 1.98 -3.98 0.94; Al -2.08 4.06 -1.34; Al 1.59 1.41 -4.26; Al -4.13 2.05 -1.38; N 3.57 2.44 2.38; N 0.36 -4.36 2.39; N 4.36 -0.36 2.39; Al -1.46 2.44 -4.11; Ta -0.83 -3.16 3.82; Al -2.52 -0.56 -4.33; Ta 3.17 0.84 3.82; Cu -0.19 -1.82 -4.74; N -4.05 2.04 2.39; N -2.04 4.04 2.39; Ta -2.43 2.44 3.84; Al 1.12 -3.65 -3.70; Cu -3.52 -2.53 -3.09; N 1.57 0.44 5.27; N -0.43 -1.56 5.27; N -1.24 1.24 5.28; Cu -0.47 0.55 -5.52; Al 3.74 -0.48 -4.22; Ta -3.63 -2.36 3.82; Ta 1.97 -3.97 3.84; Ta 3.97 -1.97 3.84; Ta -4.43 0.44 3.83; Ta -0.43 4.44 3.83; Cu -3.58 3.54 -3.19; Ta 5.97 0.02 0.94; Al 5.11 -3.18 -1.38; Al -4.36 1.42 -4.21; Ta -3.23 5.24 0.91; Ta -5.25 3.23 0.91; N -3.24 -0.76 5.28; N 0.77 3.25 5.28; Al 3.19 -5.18 -1.39; N 2.37 -2.36 5.28; Al -6.11 0.01 -1.43; Cu 2.64 -2.52 -5.22; Al 4.39 2.26 -4.04; Cu -1.61 5.13 -3.56; N -6.03 0.03 2.38; N 5.16 -3.17 2.40; N 3.17 -5.16 2.40; Cu 5.86 0.20 -3.06; Al 1.56 -0.57 -6.46; N 3.57 2.44 5.27; N 0.37 -4.36 5.28; N 4.37 -0.37 5.28; Ta 1.18 -1.16 6.72; Ta 0.37 1.64 6.72; Ta -1.63 -0.36 6.73; N -4.03 2.04 5.30; N -2.03 4.04 5.30; Al 4.13 -4.13 -3.80; Cu -3.43 -2.60 -5.53; Al -5.40 -1.62 -4.29; Ta 5.97 0.03 3.83; Al -1.45 -1.54 -6.80; Al 0.51 2.51 -6.73; Ta -3.23 5.23 3.84; Ta -5.23 3.23 3.84; Al -2.46 1.48 -6.66; Ta -7.23 1.22 0.93; Cu -3.44 3.56 -5.49; Al 7.17 -1.21 -1.39; Al 0.51 -3.42 -6.62; Ta 3.18 0.84 6.72; Ta -0.83 -3.16 6.73; Al 3.48 1.31 -6.57; Ta -2.43 2.44 6.76; N 7.16 -1.16 2.39; Al 6.10 -2.09 -4.22; Cu 5.74 0.47 -5.40; Cu -0.38 0.52 -7.93; Al -4.39 -0.53 -6.64; Ta -3.63 -2.36 6.73; Al -1.35 4.43 -6.55; N -6.03 0.04 5.30; N 3.17 -5.16 5.29; N 5.17 -3.16 5.29; Ta 1.98 -3.96 6.73; Ta 3.98 -1.96 6.76; Ta -4.43 0.44 6.76; Ta -0.43 4.44 6.76; Al 4.62 -1.58 -6.61; Ta -7.23 1.23 3.84; N 1.57 0.44 8.12; Cu -6.38 0.46 -5.30; N -0.43 -1.57 8.15; N -1.23 1.23 8.17; Cu 2.58 -2.55 -7.70; Al 3.54 -4.59 -6.45; N 0.78 3.24 8.17; N -3.23 -0.76 8.18; N 2.38 -2.35 8.19; Al -5.49 2.48 -6.57; Cu 2.53 3.34 -7.93; N 7.17 -1.16 5.29; Ta 5.97 0.03 6.73; Al 0.61 -1.57 -8.91; Al 8.11 -0.14 -4.17; Ta -3.23 5.24 6.75; Ta -5.23 3.23 6.75; N 3.58 2.45 8.15; N 0.36 -4.35 8.16; Cu -3.36 3.52 -7.89; N 4.37 -0.37 8.19; Al -2.59 -0.42 -8.91; N -4.02 2.03 8.21; N -2.03 4.05 8.22; Al 3.39 -0.39 -8.94; Cu 5.57 0.48 -7.77; Al -1.47 2.40 -9.21; Al -1.33 -3.51 -8.93; Ta 0.38 1.62 9.58; Ta 1.13 -1.13 9.60; Ta -1.62 -0.39 9.62; Al 1.42 1.56 -9.67; Al -4.42 1.40 -8.80; Ta -7.22 1.24 6.75; Ta 3.13 0.86 9.59; Cu -6.48 0.40 -7.78; N 3.18 -5.16 8.17; N -6.01 0.03 8.21; N 5.17 -3.16 8.20; Ta -0.84 -3.16 9.67; Al 7.68 -0.46 -6.75; Al 1.83 -4.75 -8.88; Ta -2.42 2.41 9.69; Cu -0.68 0.09 -10.26; Al 4.60 -3.53 -8.78; Ta -3.61 -2.38 9.61; Ta 1.95 -3.97 9.61; Ta -0.41 4.42 9.69; Ta 3.98 -1.98 9.73; Ta -4.42 0.42 9.74; Al -5.43 -1.56 -9.15; Cu 2.51 -2.71 -10.10; N 7.17 -1.16 8.17; Cu -3.12 -2.35 -10.25; Al 6.53 -1.59 -8.85; Al -2.25 5.20 -9.76; Ta 5.97 0.05 9.61; Cu -3.75 3.22 -10.24; Ta -5.21 3.23 9.65; Ta -3.26 5.26 9.65; Cu 5.75 0.54 -10.14; Cu -0.70 0.83 11.76; Cu -6.28 0.71 -10.19; Al 0.64 -1.59 -11.87; Al 4.87 -1.91 -10.85; Cu 2.04 -2.28 11.66; Al -2.41 1.49 -11.78; Cu 1.16 2.68 11.76; Ta -7.24 1.21 9.64; Al -0.25 3.22 -11.77; Al 2.70 0.27 -11.97; Al -2.93 -1.12 11.98; Cu 4.26 -0.07 11.66; Al -4.53 -0.63 -11.77; Al 1.27 -4.29 -11.98; Cu -3.50 3.79 11.84; Al 4.56 2.32 -11.87; Al -5.15 2.10 -11.97; Al 4.10 -4.33 -11.96; Al 7.29 -1.14 -11.94; Cu -7.81 -0.52 11.84"}, "run_times": ["relaxations with the learned potential PET-MAD, which propose the guest's sites, 4 runs (96 to 198 atoms): 156 to 478 s each on 16 vCPUs (AMD EPYC, Intel Xeon).", "r²SCAN relaxation, 4 runs (96 to 97 atoms): 94 to 146 s each on 8 vCPUs (AMD EPYC).", "r²SCAN single point, with a search for lower electronic states, in the DFT code, 3 runs (96 to 97 atoms): 359 to 418 s each on 8 vCPUs (AMD EPYC).", "PBEsol stresses of the perfect crystal, for its lattice, in the DFT code (6 atoms): 51 s on 16 vCPUs (AMD EPYC).", "PBEsol single point, with a search for lower electronic states, in the DFT code, 2 runs (96 to 97 atoms): 186 to 230 s each on 8 vCPUs (AMD EPYC, Intel Xeon).", "RPBE stresses of the perfect crystal, for its lattice, in the DFT code (6 atoms): 49 s on 16 vCPUs (AMD EPYC).", "RPBE single point, with a search for lower electronic states, in the DFT code, 2 runs (96 to 97 atoms): 233 to 235 s each on 8 vCPUs (AMD EPYC).", "r²SCAN relaxation, 34 runs (198 to 199 atoms): 16 to 34 s each on one H100.", "r²SCAN single point, with a search for lower electronic states, in the DFT code, 11 runs (198 to 199 atoms): 62 to 811 s each on one H100.", "PBEsol single point, with a search for lower electronic states, in the DFT code, 5 runs (198 to 199 atoms): 34 to 88 s each on one H100.", "RPBE single point, with a search for lower electronic states, in the DFT code, 5 runs (198 to 199 atoms): 32 to 231 s each on one H100."]}